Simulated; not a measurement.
{"formula": "Sr2Pd3O8", "space_group": "R-3m", "property": "relaxed structure and formation energy", "method": {"name": "r²SCAN", "program": "dft", "known_error": "On oxides and halides in our tests, it missed measured formation enthalpies by 0.07 eV per atom and volumes by 1% on average. Its competing phases and elements may have used any of our builds. Put on one zero, their energies agreed within 0.13 meV per atom in nine of ten, but about one magnetic run in fifty ended in another state."}, "notes": ["A learned potential took the relaxation's first steps, and DFT finished it. No distortion of lower symmetry was looked for, except any that an order of spins or orbitals brings, so the crystal may be unstable against one.", "The hull is built from a list of measured and predicted phases of these elements, in the same method. Most of those were relaxed by a learned potential and then loosely by DFT, which in a few left the potential's cell as it was.", "In our tests the cohesive energies of 22 transition metals missed by 0.4 eV per atom on average, and a compound carries its elements' errors in proportion.", "A label such as O1 counts that element's sites, in the structure's order.", "The formation energy is relative to fcc Sr (ferromagnetic in r²SCAN, unlike the real metal; the moments lower that metal by about 8 meV per Sr atom), fcc Pd (ferromagnetic in r²SCAN, unlike the real metal; the moments lower that metal by about 10 meV per Pd atom) and O₂ molecules."], "caution": "Some of these results are doubtful; see the notes after them.", "structure": {"cell": {"a": 6.221, "c": 16.266}, "sites": [["Sr", "6c", 0, 0, 0.3543], ["Pd", "9d", 0.5, 0, 0.5], ["O", "6c", 0, 0, 0.1065], ["O", "18h", 0.1481, 0.8519, 0.2323]], "relaxed_in": "r²SCAN", "before_relaxation": {"source": "a calculated one, made by putting other elements into a structure from the Materials Project or the Crystallography Open Database and relaxing it with the learned potential PET-OMat", "space_group": "R-3m", "cell": {"a": 6.319, "c": 16.253}, "sites": [["Sr", "6c", 0, 0, 0.3557], ["Pd", "9d", 0.5, 0, 0.5], ["O", "6c", 0, 0, 0.1065], ["O", "18h", 0.1468, 0.8532, 0.2326]]}}, "values": {"formation_energy_eV_per_atom": -1.369, "energy_above_hull_meV_per_atom": 20, "cohesive_energy_eV_per_atom": 4.34, "band_gap_eV": 0.81, "gap_is_direct": false, "least_direct_gap_eV": 0.94, "density_g_per_cm3": 5.69, "volume_Å3_per_atom": 13.98, "magnetic_order": "none", "dimensions_of_bonding": 3, "is_polar": false, "nearest_neighbours_Å": {"Pd–O": 2.01, "Sr–O": 2.38}, "neighbours": {"Sr": "6 O (3 at 2.38 and 3 at 2.55 Å) [distorted SrO₆ trigonal prism]", "Pd": "6 O (4 at 2.01 and 2 at 2.05 Å) [PdO₆ octahedron, angles 80 to 100°]", "O1": "3 Pd at 2.05 Å", "O2": "2 Pd at 2.01 Å (101° apart) and 2 Sr at 2.38 and 2.55 Å"}, "shortest_distances_of_other_pairs_Å": {"Pd–Pd": 3.11, "Sr–Pd": 3.54, "Sr–Sr": 3.66}, "lowest_mixture_of_other_formulas": [{"formula": "SrPdO3", "space_group": "C222_1", "share_of_atoms": 0.577, "formation_energy_eV_per_atom": -1.618, "structure_is_from": "OQMD"}, {"formula": "SrPd3O6", "space_group": "Cmmm", "share_of_atoms": 0.385, "formation_energy_eV_per_atom": -1.091, "structure_is_from": "OQMD"}, {"formula": "O2", "space_group": "C2/m", "share_of_atoms": 0.038, "formation_energy_eV_per_atom": -0.028, "structure_is_from": "the Materials Project"}], "energy_above_that_mixture_meV_per_atom": -15}, "notes_on_the_results": {"notes": ["Through its 6 O, Sr shares edges with 3 Sr and 3 Pd, and corners with 6 Pd. Through its 6 O, Pd shares edges with 2 Sr and 4 Pd, and corners with 4 Sr.", "The crystal lies 20 meV per atom above another structure of this formula, one from Alexandria in space group C2/m. That structure has a formation energy of −1.389 eV per atom and 13.8 Å³ per atom, and is listed with 13 atoms in its primitive cell. On its own mesh of k-points, that structure's gap is 1.2 eV in r²SCAN.", "No moments survive from a start with parallel spins.", "The band gap is indirect, from Γ to a point near k = (0, 0.37, 0.07). The least direct gap lies at a point near k = (0, 0.3, 0.04). Here k is in the reciprocal axes of the conventional cell.", "In our tests on compounds of Rh, Ir, Pd, Pt or Au with oxygen or a halogen, so narrow a gap in r²SCAN was typically 45 to 65% narrower than HSE06's, which may itself be too wide."]}, "run_times": {"relaxation_and_ground_state": ["The learned potential PET-MAD, first guess at the structure, which DFT may not use (13 atoms): 12 s on 4 vCPUs (Intel Xeon).", "r²SCAN single point, 2 runs (13 atoms): 11 s (4×4×4 k-mesh, spin-polarised) and 17 s (6×6×6 k-mesh) on 4 vCPUs (AMD EPYC).", "r²SCAN relaxation (13 atoms, 100 k-points, 5 steps): 13 s on 4 vCPUs (AMD EPYC).", "r²SCAN single point with band energies (13 atoms, 5×5×5 k-mesh, bands at 102 k-points): 10 s on 16 vCPUs (AMD EPYC).", "r²SCAN single point with band energies, 2 runs (13 atoms, 5×5×5 k-mesh): 8 s (bands at 23 k-points) and 9 s (bands at 15 k-points) on 4 vCPUs (AMD EPYC).", "Together these used 7.3 vCPU-minutes."]}}